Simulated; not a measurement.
{"formula": "CmSbS", "space_group": "P4/nmm", "property": "relaxed structure and formation energy", "method": {"name": "r²SCAN", "program": "dft", "known_error": "On compounds of Pa to Cm in our tests, with or without rVV10, it missed over 50 measured formation enthalpies by 0.07 to 0.08 eV per atom and 147 volumes by 2.2% on average."}, "notes": ["DFT took every step of the relaxation. No distortion of lower symmetry was looked for, except any that an order of spins or orbitals brings, so the crystal may be unstable against one.", "The values with spin–orbit coupling rest on a further run, with no atom moved and the spins started along c. All the others leave it out. With Pa to Cm we haven't tested the coupling's effect on the formation energy against measurement, and it can differ much between functionals and between programs.", "The hull is built from a list of measured and predicted phases of these elements, in the same method. Most of those were relaxed by a learned potential and then loosely by DFT, which in a few left the potential's cell as it was.", "In our tests the cohesive energies of Th to Cm missed by up to 1 eV per atom.", "The density takes Cm's mass number as 247.", "The states at the Fermi level are averaged over about 0.1 eV.", "Nearly all the compounds of Cm from which the hull is built are copies of like elements' compounds, so a missing competing phase is likelier than usual.", "Curium has no stable isotope, so this crystal is radioactive.", "r²SCAN can choose the wrong magnetic order in a metal."], "structure": {"origin_choice": 2, "cell": {"a": 4.11, "c": 8.787}, "sites": [["Cm", "2c", 0.25, 0.25, 0.3075], ["Sb", "2a", 0.75, 0.25, 0], ["S", "2c", 0.25, 0.25, 0.6259]], "relaxed_in": "r²SCAN", "before_relaxation": {"source": "a guess, made by putting other elements into another crystal's structure, with its cell estimated from like compounds, by learned potentials and a fit to DFT's volumes", "space_group": "P4/nmm", "origin_choice": 2, "cell": {"a": 4.125, "c": 8.712}, "sites": [["Cm", "2c", 0.25, 0.25, 0.306], ["Sb", "2a", 0.75, 0.25, 0], ["S", "2c", 0.25, 0.25, 0.6308]]}}, "values": {"formation_energy_eV_per_atom": -1.554, "energy_above_hull_meV_per_atom": 18, "cohesive_energy_eV_per_atom": 4.65, "band_gap_eV": 0.0, "states_at_fermi_level_per_eV_per_atom": 0.07, "unenhanced_sommerfeld_coefficient_mJ_per_K2_per_mol_of_atoms": 0.17, "density_g_per_cm3": 8.97, "volume_Å3_per_atom": 24.74, "magnetic_order": "antiferromagnetic", "kind_of_order_is_decided_in_this_method": true, "net_moment_μB_per_formula_unit": 0.0, "formation_energy_with_spin_orbit_eV_per_atom": -1.529, "band_gap_with_spin_orbit_eV": 0.0, "states_at_fermi_level_with_spin_orbit_per_eV_per_atom": 0.07, "dimensions_of_bonding": 3, "is_polar": false, "nearest_neighbours_Å": {"Cm–S": 2.8, "Sb–Sb": 2.91}, "neighbours": {"Cm": "5 S (1 at 2.80 and 4 at 2.96 Å) and 4 Sb at 3.39 Å", "Sb": "4 Sb at 2.91 Å and 4 Cm at 3.39 Å", "S": "5 Cm (1 at 2.80 and 4 at 2.96 Å) [SCm₅ square pyramid]"}, "lowest_mixture_of_other_formulas": [{"formula": "Cm2S3", "space_group": "Pnma", "share_of_atoms": 0.556, "formation_energy_eV_per_atom": -2.266, "structure_is_by_analogy": true}, {"formula": "Cm2Sb5", "space_group": "P2_1/m", "share_of_atoms": 0.389, "formation_energy_eV_per_atom": -0.703, "structure_is_by_analogy": true}, {"formula": "Sb", "share_of_atoms": 0.056}], "energy_above_that_mixture_meV_per_atom": -22}, "notes_on_the_results": {"notes": ["Through its 5 S, Cm shares edges with 8 Cm, and corners with 4 Cm (Cm–S–Cm 157°). That count leaves out Sb.", "The formation energy is relative to antiferromagnetic distorted double hcp Cm, rhombohedral Sb and orthorhombic S₈.", "The crystal lies 18 meV per atom above another structure of this formula, one built by analogy with a form of SmSbS, in space group P4/nmm too but with its atoms arranged differently. That structure has a formation energy of −1.572 eV per atom and 24.7 Å³ per atom, and is listed with 12 atoms in its primitive cell. On its own mesh of k-points, that structure's gap is 0.6 eV in r²SCAN (a full calculation may find another magnetic order, and a gap that differs by about 1 eV).", "The relaxed crystal is itself among the listed phases, one built by analogy with a form of USbS.", "It has no gap, as the valence and conduction bands overlap, by at least 0.27 eV.", "With spin–orbit coupling it has no gap, as the valence and conduction bands overlap by at least 0.26 eV. Without it there is none, as they overlap by at least 0.27 eV. The two overlaps come from different k-points, so a change in them needn't all be the coupling's."]}, "run_times": {"relaxation_and_ground_state": ["r²SCAN single point, 10 runs (spin-polarised): from 17 s (6 atoms, 64 k-points) to 64 s (6 atoms, 576 k-points) on 4 vCPUs (Intel Xeon), summing to 8.3 min.", "r²SCAN single point (12 atoms, 108 k-points, spin-polarised, light settings): 15 s on 16 vCPUs (Intel Xeon).", "r²SCAN relaxation (6 atoms, 128 k-points, spin-polarised, 6 steps): 2.3 min on 4 vCPUs (Intel Xeon).", "r²SCAN relaxation, 2 runs (6 atoms, spin-polarised, 4 steps): 40 s (294 k-points) and 51 s (576 k-points) on 16 vCPUs (Intel Xeon).", "r²SCAN single point with band energies, 2 runs (6 atoms, 576 k-points, spin-polarised): 57 s (bands at 162 k-points) and 67 s (bands at 460 k-points) on 16 vCPUs (Intel Xeon).", "r²SCAN single point with band energies, 2 runs (6 atoms, 576 k-points, spin-polarised): 70 s (bands at 15 k-points) and 76 s (bands at 26 k-points) on 4 vCPUs (Intel Xeon).", "r²SCAN single point with density of states (6 atoms, 128 k-points, 1,024-point k-mesh for the density of states, spin-polarised): 63 s on 4 vCPUs (Intel Xeon).", "r²SCAN+SOC single point with density of states (6 atoms, 128 k-points, 1,024-point k-mesh for the density of states): 1.7 min on 16 vCPUs (Intel Xeon).", "r²SCAN+SOC single point with band energies (6 atoms, 128 k-points, bands at 12 k-points): 2.1 min on 4 vCPUs (Intel Xeon).", "Together these used 2.6 vCPU-hours."]}}